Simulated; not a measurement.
{"formula": "KPO2F2", "space_group": "Pnma", "property": "dielectric response", "method": {"name": "r²SCAN perturbation theory, at 0 K", "program": "dft", "known_error": "In our tests against measurements, in r²SCAN, electronic permittivities of main-group and closed-shell compounds were typically 4% too high (65 crystals), and static ones under 20 were 4% off (85, mostly measured at room temperature)."}, "notes": ["The indices and the reflectance, at normal incidence, hold well below the gap and above the vibrations, and the polarisability is by Clausius and Mossotti's relation. A single permittivity is a mean over directions, and the single index and the reflectance follow from the mean electronic permittivity. The principal indices are listed lowest first, and the birefringence is their spread.", "Tensors have x along a and y in the plane of a and b, and a Born tensor is that of the atom at its site's listed position, with a row for each direction of the field. An element's sites are numbered in the structure's order.", "The listed frequencies are harmonic, at Γ and transverse, with each degenerate set given once. Stability away from Γ wasn't calculated.", "The remaining notes are on the crystal's structure and ground state.", "The gap in r²SCAN is typically 20 to 30% too narrow, by our tests."], "caution": "Some of these results are doubtful; see the notes after them.", "structure": {"cell": {"a": 7.803, "b": 6.218, "c": 7.624}, "sites": [["K", "4c", 0.145, 0.25, 0.1396], ["P", "4c", 0.1012, 0.25, 0.6902], ["O", "8d", 0.1039, 0.0419, 0.7834], ["F", "4c", 0.2492, 0.25, 0.5501], ["F", "4c", 0.4479, 0.25, 0.9442]], "relaxed_in": "r²SCAN", "starting_structure": "a measured one from the Crystallography Open Database"}, "values": {"static_permittivity": 5.05, "electronic_permittivity": 2.02, "ionic_permittivity": 3.03, "refractive_index": 1.42, "principal_refractive_indices": [1.408, 1.409, 1.443], "birefringence": 0.035, "reflectance_below_the_gap": 0.03, "electronic_polarisability_Å3_per_formula_unit": 5.59, "static_permittivity_tensor": [[4.29, 0, 0], [0, 4.49, 0], [0, 0, 6.36]], "electronic_permittivity_tensor": [[1.98, 0, 0], [0, 2.08, 0], [0, 0, 1.98]], "born_charges_e": [{"site": "K", "mean": 1.2, "tensor": [[1.2, 0, -0.01], [0, 1.24, 0], [-0.05, 0, 1.17]]}, {"site": "P", "mean": 2.94, "tensor": [[2.78, 0, 0.05], [0, 3.1, 0], [0.03, 0, 2.92]]}, {"site": "O", "mean": -1.22, "tensor": [[-0.97, -0.01, 0.01], [-0.02, -1.6, 0.17], [0.03, 0.25, -1.08]]}, {"site": "F1", "mean": -0.84, "tensor": [[-0.97, 0, 0.5], [0, -0.58, 0], [0.44, 0, -0.97]]}, {"site": "F2", "mean": -0.86, "tensor": [[-1.07, 0, 0.56], [0, -0.56, 0], [0.48, 0, -0.96]]}], "infrared_active_frequencies_cm-1": [21, 63, 78, 78, 94, 99, 103, 115, 141, 146, 148, 342, 351, 351, 481, 487, 498, 501, 507, 806, 815, 822, 855, 1142, 1149, 1311], "permittivity_that_each_adds": [0.3, 0.08, 0.0, 0.0, 0.91, 0.09, 0.19, 0.03, 0.52, 0.4, 0.09, 0.0, 0.0, 0.0, 0.08, 0.03, 0.05, 0.0, 0.0, 0.03, 0.04, 0.07, 0.0, 0.04, 0.0, 0.06], "other_optical_frequencies_cm-1": [21, 31, 43, 50, 56, 68, 76, 77, 82, 82, 95, 96, 96, 98, 101, 107, 118, 124, 129, 134, 147, 148, 342, 347, 347, 355, 357, 480, 481, 489, 494, 503, 506, 511, 803, 815, 823, 848, 1138, 1164, 1307, 1311, 1323], "highest_polar_longitudinal_frequency_cm-1": 1369}, "measured": ["Measured: highest zone-centre phonon 1340 cm⁻¹ (infrared spectrum)."], "ground_state": {"method": "r²SCAN", "program": "dft", "energy_above_hull_meV_per_atom": 4, "magnetic_order": "none"}, "notes_on_the_results": {"notes": ["Of the 3.03 that the ions add to the mean permittivity, 0.91 comes from the vibration at 94 cm⁻¹ (kinetic energy 76% K and 10% F), 0.52 from that at 141 cm⁻¹ (48% K, 35% O and 11% F) and 0.40 from that at 146 cm⁻¹ (64% K and 18% O). The lowest vibration that adds 0.1 or more is at 21 cm⁻¹ (90% F), and adds 0.30. The polar vibrations' mean frequency, weighted by what each adds and taken over inverse squares, is 59 cm⁻¹.", "The lowest optical vibration's kinetic energy is 90% F, and the highest one's 53% O and 47% P.", "The lowest vibration at Γ, at 21 cm⁻¹, is too near zero to tell whether the crystal would distort.", "The structure's symmetry forbids piezoelectricity."]}, "run_times": {"this_property": ["r²SCAN DFPT Γ-point phonons, permittivity and Born charges with their ground state (24 atoms, 36 k-points, further k-points of its own for the field's response): 50 s on 16 vCPUs (AMD EPYC)."]}}